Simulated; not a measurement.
{"formula": "Sc5Pd4Ag", "space_group": "P4/mmm", "property": "relaxed structure and formation energy", "method": {"name": "r²SCAN", "program": "dft", "known_error": "On alloys and other crystals with few anions or none in our tests, it missed measured formation enthalpies by 0.05 eV per atom and volumes by 1.5% on average. Its competing phases and elements may have used any of our builds. Put on one zero, their energies agreed within 0.13 meV per atom in nine of ten, but about one magnetic run in fifty ended in another state."}, "notes": ["A learned potential took the relaxation's first steps, and DFT finished it. No distortion of lower symmetry was looked for, except any that an order of spins or orbitals brings, so the crystal may be unstable against one.", "The hull is built from a list of measured and predicted phases of these elements, in the same method. Most of those were relaxed by a learned potential and then loosely by DFT, which in a few left the potential's cell as it was.", "In our tests the cohesive energies of 22 transition metals missed by 0.4 eV per atom on average, and a compound carries its elements' errors in proportion.", "The states at the Fermi level are averaged over about 0.1 eV.", "A label such as Sc1 counts that element's sites, in the structure's order.", "The formation energy is relative to hcp Sc (ferromagnetic in r²SCAN, unlike the real metal; the moments lower that metal by about 40 meV per Sc atom), fcc Pd (ferromagnetic in r²SCAN, unlike the real metal; the moments lower that metal by about 10 meV per Pd atom) and fcc Ag.", "Our list of phases has no other structure of this formula, so none was compared."], "structure": {"cell": {"a": 3.32, "c": 16.569}, "sites": [["Sc", "1a", 0, 0, 0], ["Sc", "2g", 0, 0, 0.1962], ["Sc", "2g", 0, 0, 0.392], ["Pd", "2h", 0.5, 0.5, 0.0979], ["Pd", "2h", 0.5, 0.5, 0.2949], ["Ag", "1d", 0.5, 0.5, 0.5]], "relaxed_in": "r²SCAN", "before_relaxation": {"source": "a calculated one from the Alexandria database", "space_group": "P4/mmm", "cell": {"a": 3.303, "c": 16.998}, "sites": [["Sc", "1a", 0, 0, 0], ["Sc", "2g", 0, 0, 0.197], ["Sc", "2g", 0, 0, 0.3937], ["Pd", "2h", 0.5, 0.5, 0.0987], ["Pd", "2h", 0.5, 0.5, 0.2957], ["Ag", "1d", 0.5, 0.5, 0.5]]}}, "values": {"formation_energy_eV_per_atom": -0.779, "energy_above_hull_meV_per_atom": 1, "cohesive_energy_eV_per_atom": 4.72, "band_gap_eV": 0.0, "states_at_fermi_level_per_eV_per_atom": 0.67, "unenhanced_sommerfeld_coefficient_mJ_per_K2_per_mol_of_atoms": 1.59, "density_g_per_cm3": 6.9, "volume_Å3_per_atom": 18.26, "magnetic_order": "none", "dimensions_of_bonding": 3, "is_polar": false, "nearest_neighbours_Å": {"Sc–Pd": 2.85, "Sc–Ag": 2.95}, "neighbours": {"Sc1": "8 Pd at 2.85 Å and 6 Sc (2 at 3.25 and 4 at 3.32 Å)", "Sc2": "8 Pd at 2.86 Å and 6 Sc (2 at 3.25 and 4 at 3.32 Å)", "Sc3": "4 Pd at 2.85 Å, 4 Ag at 2.95 Å and 6 Sc (1 at 3.25, 4 at 3.32 and 1 at 3.58 Å)", "Pd1": "8 Sc (4 at 2.85 and 4 at 2.86 Å) and 6 Pd (1 at 3.25, 1 at 3.26 and 4 at 3.32 Å)", "Pd2": "8 Sc (4 at 2.85 and 4 at 2.86 Å), 5 Pd (1 at 3.26 and 4 at 3.32 Å) and 1 Ag at 3.40 Å", "Ag": "8 Sc at 2.95 Å, 4 Ag at 3.32 Å and 2 Pd at 3.40 Å"}, "lowest_mixture_of_other_formulas": [{"formula": "Sc3Pd2Ag", "space_group": "P4/mmm", "share_of_atoms": 0.6, "formation_energy_eV_per_atom": -0.695, "structure_is_by_analogy": true}, {"formula": "ScPd", "space_group": "Pm-3m", "share_of_atoms": 0.4, "formation_energy_eV_per_atom": -0.908, "structure_is_from": "the Materials Project"}], "energy_above_that_mixture_meV_per_atom": 1}, "notes_on_the_results": {"notes": ["The relaxed crystal is itself among the listed phases, one from Alexandria.", "No lower state came from starting with parallel or opposed spins."]}, "run_times": {"relaxation_and_ground_state": ["The learned potential PET-MAD, first guess at the structure, which DFT may not use (10 atoms): 13 s on 4 vCPUs (AMD EPYC).", "r²SCAN single point, 10 runs (10 atoms): from 13 s (256 k-points, light settings) to 29 s (256 k-points, spin-polarised, light settings) on 4 vCPUs (AMD EPYC), summing to 3.6 min.", "r²SCAN single point, 2 runs (20 atoms, 128 k-points, spin-polarised, light settings): 9 to 13 s each on 16 vCPUs (AMD EPYC).", "r²SCAN relaxation, 2 runs (10 atoms, 4 steps): 12 s (256 k-points) and 12 s (484 k-points) on 16 vCPUs (AMD EPYC).", "r²SCAN single point with band energies (10 atoms, 288 k-points, bands at 141 k-points): 10 s on 16 vCPUs (AMD EPYC).", "Together these used 30 vCPU-minutes."]}}